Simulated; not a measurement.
{"formula": "CrB2", "space_group": "P6/mmm", "property": "orbital make-up of the electronic states", "method": {"name": "r²SCAN, with Löwdin's projections of the states", "program": "our DFT code", "known_error": "In our tests on 61 crystals, our DFT code and VASP agreed within 0.05 eV on a centre and 1 point on a share nine times in ten, but another choice of orbitals often changes a share by 10 to 60% of itself, and typically moves a centre by 0.1 eV, or by 0.3 for an early metal's d and 0.7 for a metal's p."}, "notes": ["Our DFT code projects the states on free atoms' orbitals, made orthogonal by Löwdin's method, and our own script averages over energy, so counts and shares are approximate.", "A shell's centre is the mean energy of the middle 80% of its filled states, over all its element's atoms, and its marks are the means around their 10% and 90% points. Its count includes its share of the bonds, so a formally empty shell has one too.", "Energies are from the Fermi level, and states are counted down to −17 eV. A shell may have gaps between its marks, so its centre is a mean and needn't be a level. Weight in a distant band can pull a mark far out, and the centre too.", "Densities of states are of both spins, and are converged to about 5%, except beside narrow peaks and in dips. Those at the Fermi level are averaged over about 0.1 eV, so beside a steep edge they take in its tail.", "The rest of the states lies in shells that aren't named, such as most elements' outer s, or in no orbital, as between the atoms. Most metals' empty p shells aren't projected on, so their neighbours' counts and shares take in part of that weight.", "The remaining notes are on the crystal's structure and ground state.", "A non-collinear magnetic order, of which none was calculated, may be lower.", "r²SCAN can give a metal moments that are too large, or that the real one lacks, and can choose the wrong order."], "caution": "The crystal's structure or ground state is in some doubt; see the notes after the results.", "structure": {"cell": {"a": 2.964, "c": 3.082}, "sites": [["Cr", "1a", 0, 0, 0], ["B", "2d", "1/3", "2/3", 0.5]], "relaxed_in": "r²SCAN", "starting_structure": "a measured one from the Crystallography Open Database"}, "values": {"filled_shells": {"Cr 3d": {"electrons_per_atom": 5.0, "centre_eV": -3.0, "lower_mark_eV": -7.4, "upper_mark_eV": -0.6}, "B 2p": {"electrons_per_atom": 2.6, "centre_eV": -6.06, "lower_mark_eV": -11.0, "upper_mark_eV": -2.7}}, "states_at_the_fermi_level_per_eV_per_atom": 0.37, "mean_states_per_eV_per_atom_in_ranges_from_the_fermi_level": {"−1.5 to 0 eV": 0.43, "−0.3 to 0 eV": 0.33, "0 to 0.3 eV": 0.36, "0 to 1.5 eV": 0.44}, "shares_at_the_fermi_level_percent": {"Cr 3d": 81, "B 2p": 17, "the rest": 2}, "states_at_the_fermi_level_per_eV_per_atom_of_its_element": {"Cr 3d": 0.89, "B 2p": 0.094}}, "ground_state": {"method": "r²SCAN", "program": "our DFT code", "energy_above_hull_meV_per_atom": 0, "magnetic_order": "antiferromagnetic"}, "notes_on_the_results": {"notes": ["Within 1.5 eV of the Fermi level the density of states, per eV and atom and averaged over about 0.1 eV, is highest (0.86) at the upper end of that range. Within 1.5 eV of the Fermi level it is lowest (0.26) at the lower end of that range.", "The remaining notes are on the crystal's structure and ground state.", "In its magnetic order, a distortion strains the crystal by up to 0.5%, which is averaged out in the structure that is given."]}, "run_times": {"this_property": ["Our DFT code, r²SCAN single point with density of states (6 atoms, 1,008 k-points, 6,006-point k-mesh for the density of states, spin-polarised): 15 s on 16 vCPUs (AMD EPYC)."]}}